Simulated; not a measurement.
{"formula": "Sr5Pd2Zn5", "space_group": "C2/m", "property": "plasma frequency and Fermi velocity", "method": {"name": "r²SCAN", "program": "The DFT code and BoltzTraP2 26.3.1", "known_error": "In our tests on 28 metals, its plasma frequencies missed the measured ones by 13% in the median and were mostly too high, most of all in the magnets Fe and FeSn, at 1.7 and 2.6 times the measured."}, "notes": ["BoltzTraP2 interpolated the bands from 3727 irreducible k-points. The sums over the Fermi surface are at 300 K, without spin–orbit coupling. The plasma frequency is Drude's, unscreened. All electrons are taken to have one mean free path λ, which isn't calculated. Correlations that make electrons heavier are left out."], "values": {"plasma_frequency_eV": 3.47, "rms_fermi_velocity_1e5_m_per_s": 4.82, "resistivity_times_mean_free_path_1e-16_ohm_m2": 21.8, "lowest_plasma_frequency_eV": 3.08, "highest_plasma_frequency_eV": 3.77, "resistivity_times_mean_free_path_along_best_axis_1e-16_ohm_m2": 18.0, "resistivity_times_mean_free_path_along_worst_axis_1e-16_ohm_m2": 28.4}, "structure": {"cell": {"a": 16.315, "b": 4.339, "c": 12.001, "beta": 129.04}, "sites": [["Sr", "2a", 0, 0, 0], ["Sr", "4i", 0.3009, 0, 0.4137], ["Sr", "4i", 0.3785, 0, 0.1791], ["Pd", "4i", 0.3911, 0, 0.7376], ["Zn", "2c", 0, 0, 0.5], ["Zn", "4i", 0.0651, 0, 0.3307], ["Zn", "4i", 0.295, 0, 0.8433]], "relaxed_in": "r²SCAN", "starting_structure": "a calculated one from the Alexandria database"}, "ground_state": {"method": "r²SCAN", "program": "dft", "energy_above_hull_meV_per_atom": 39, "magnetic_order": "none"}, "notes_on_the_results": {"notes": ["The plasma frequency is 3.77 eV along b, 3.52 at 18° from the normal to the bc plane and 3.08 at 18° from c, with a root mean square of 3.47. On their own k-mesh, these sums have 0.54 states per eV and atom at the Fermi level.", "The resistivity times λ is 18.0 × 10⁻¹⁶ Ω m² along b, 21.4 at 5° from a and 28.4 at 5° from the normal to the ab plane, with a harmonic mean of 21.8."]}, "run_times": {"this_property": ["r²SCAN single point with band energies, 11 runs (12 atoms, 135 k-points): from 12 s (bands at 69 k-points) to 57 s (bands at 1,243 k-points) on 16 vCPUs (AMD EPYC), summing to 6.7 min.", "BoltzTraP2, band interpolation and Boltzmann transport, 4 runs (12 atoms, 7 bands): from 3 s (69 irreducible k-points) to 8 s (1,318 irreducible k-points) on 4 vCPUs (AMD EPYC), summing to 19 s.", "BoltzTraP2, band interpolation and Boltzmann transport (12 atoms, 7 bands, 3,727 irreducible k-points): 41 s on 32 vCPUs (AMD EPYC).", "Together these used 2.2 vCPU-hours."]}}